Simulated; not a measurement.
{"formula": "RhSb3", "space_group": "Im-3", "property": "the elastic constants, and the bulk, shear and Young's moduli", "method": {"name": "small strains, starting from the crystal as relaxed in vdW-DF-cx", "program": "VASP 6.6.1", "run_in": "vdW-DF-cx", "as_run": ["VASP strained the relaxed crystal, in vdW-DF-cx."], "in_general": "The cell is strained slightly along each independent direction, its atoms are relaxed, and the elastic constants are read from the stresses, in the ground state's own method and magnetic order. The moduli are Hill's means for a dense polycrystal at 0 K. They say how a perfect crystal gives at first, and nothing of when it yields or breaks. Our DFT code, VASP or ABINIT gives the forces and stresses, and our own scripts fit the constants to them. Outside our DFT code they also relax the atoms, and they correct VASP's stress for its cutoff."}, "notes": ["VASP strained the relaxed crystal, in vdW-DF-cx."], "values": {"bulk_modulus_in_GPa": 98, "shear_modulus_in_GPa": 55, "Young's_modulus_in_GPa": 139}, "structure": {"cell": {"a": 9.275}, "sites": [["Rh", "8c", 0.25, 0.25, 0.25], ["Sb", "24g", 0, 0.1549, 0.3396]], "relaxed_in": "vdW-DF-cx", "starting_structure": "a measured one from the Crystallography Open Database"}, "notes_on_the_results": {"notes": ["Elastic constants in GPa (atoms relaxed under strains of about 2%): C₁₁ = 189, C₁₂ = 52.0, C₄₄ = 47.3.", "A polycrystal, by Hill's mean: bulk modulus 97.8 GPa, shear modulus 54.9 GPa, Young's modulus 139 GPa, Poisson's ratio 0.26."]}, "run_times": {"this_calculation": ["The learned potential PET-OMat, finite-difference Hessian to precondition DFT's relaxation, 2 runs (16 atoms): 11 s each on 4 vCPUs (AMD EPYC).", "VASP, vdW-DF-cx relaxation in a fixed cell for the elastic constants, 2 runs (16 atoms, 7×7×7 k-mesh): 69 min (8 steps) and 3.6 h (24 steps) on 32 vCPUs.", "Together these used 154 vCPU-hours."]}}